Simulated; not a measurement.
{"material": "amorphous Al₇₀Si₂₅Zr₅ oxide", "nominal_atomic_percent": {"Al": 26.42, "O": 62.26, "Si": 9.43, "Zr": 1.89}, "how_its_cells_were_made": "The learned potential PET-MAD-S 1.6 cooled 6 melts of about 98 atoms (starting temperature 3700 to 4100 K) at 81 to 90 K/ps, with its pressure corrected to DFT's, to 45% of their starting temperature, and then to 300 K in a few ps. VASP, in r²SCAN+rVV10 without spin, then relaxed each glass's atoms and volume at 0 K. Springs kept the hot anions from pairing. So fast a quench leaves more disorder than a real glass has, and the composition may really crystallise or unmix.", "cell": "Number 5 of 6. One cell's values scatter about the glass's.", "atoms_in_the_cell": {"Al": 26, "O": 61, "Si": 9, "Zr": 2}, "structure": {"method": "A learned potential's quench, last relaxed in r²SCAN+rVV10 by our DFT code.", "cubic_cell_side_angstrom": 10.367, "positions_angstrom": {"Al": [[6.18, 1.33, 4.19], [0.28, 9.0, 3.78], [9.36, 1.42, 4.6], [2.36, 1.0, 1.38], [3.57, 5.61, 0.44], [3.23, 9.51, 3.72], [7.86, 3.51, 3.63], [6.22, 9.05, 3.14], [3.85, 5.74, 6.32], [8.54, 3.68, 7.99], [2.22, 8.13, 1.22], [5.87, 9.42, 8.18], [0.47, 4.27, 10.1], [0.49, 6.06, 2.41], [7.26, 8.52, 0.37], [2.62, 3.78, 8.56], [3.73, 0.68, 8.69], [4.74, 3.09, 10.35], [8.54, 3.39, 0.77], [0.87, 4.43, 6.59], [0.8, 10.21, 9.86], [7.15, 8.86, 5.68], [6.59, 1.77, 7.47], [10.2, 1.74, 2.15], [1.19, 7.89, 6.04], [9.99, 7.31, 10.25]], "O": [[7.78, 4.39, 1.98], [6.32, 2.36, 0.29], [8.94, 4.14, 9.61], [6.82, 10.07, 4.48], [6.69, 3.42, 8.03], [4.22, 6.91, 7.59], [9.58, 2.81, 3.5], [3.4, 6.36, 4.76], [3.09, 7.21, 10.01], [4.54, 4.34, 1.35], [1.89, 8.99, 4.71], [7.3, 7.79, 4.14], [9.41, 6.3, 3.32], [9.34, 7.17, 8.63], [9.93, 8.25, 5.25], [7.71, 2.08, 4.74], [1.2, 3.33, 5.25], [6.14, 0.39, 2.33], [5.5, 5.88, 3.16], [0.94, 7.82, 2.52], [9.93, 0.72, 6.07], [4.81, 4.77, 9.36], [0.33, 5.89, 0.61], [0.91, 8.52, 10.36], [9.32, 4.54, 6.68], [7.66, 7.36, 6.6], [10.31, 3.18, 0.99], [0.83, 3.66, 8.36], [2.65, 4.7, 7.08], [6.82, 8.15, 9.01], [7.72, 9.93, 7.13], [5.61, 1.56, 6.01], [7.67, 5.03, 4.49], [5.61, 0.75, 8.5], [0.71, 6.15, 5.96], [2.34, 4.5, 10.17], [3.28, 0.55, 6.99], [1.6, 1.99, 2.83], [4.2, 9.18, 8.85], [10.01, 10.29, 8.61], [2.47, 0.48, 9.91], [8.36, 1.74, 1.5], [3.43, 3.47, 3.78], [8.38, 1.87, 7.8], [0.59, 0.64, 1.01], [2.8, 9.7, 2.02], [8.55, 7.49, 0.86], [5.39, 9.28, 6.43], [5.33, 4.89, 6.55], [7.3, 10.2, 0.07], [7.1, 5.72, 8.49], [1.39, 4.74, 2.96], [3.77, 2.49, 8.97], [4.19, 0.43, 4.43], [6.28, 8.02, 1.69], [3.28, 6.71, 1.98], [3.88, 2.05, 1.44], [9.91, 0.19, 3.41], [4.56, 8.34, 3.6], [5.87, 2.84, 3.24], [1.94, 8.17, 7.61]], "Si": [[5.82, 4.82, 8.05], [6.94, 1.05, 1.05], [1.77, 3.39, 3.75], [4.18, 6.72, 3.41], [4.51, 0.32, 6.03], [7.82, 7.11, 8.19], [3.28, 7.86, 8.47], [9.12, 0.44, 7.41], [4.43, 3.21, 2.57]], "Zr": [[7.41, 6.34, 2.64], [9.04, 6.23, 5.34]]}}, "density": {"method": "The volume that VASP's r²SCAN+rVV10 gave after the learned potential's quench.", "known_error": "It was 4% from the measured density (root mean square) in 45 oxide glasses and dense films.", "g_per_cm3": 3.15}, "thermal_conductivity": {"method": "Calculated by the harmonic theory of Allen and Feldman, in r²SCAN+rVV10 without spin, by our plane-wave PAW DFT code. That relaxed the cell's atoms again at its volume, to 0.003 eV/Å, and found its force constants by perturbation theory, at 500 eV and Γ. They were interpolated to 4×4×4 wavevectors, with the long-ranged forces of the Born charges. A mode's diffusivity sums its couplings to the others by the heat flux, and we gave that sum's delta function a Gaussian's standard deviation of 1.6 meV, which is four spacings of the lower half of the modes. The modes have Bose–Einstein statistics, and the structure is frozen at every temperature. Anharmonicity, the long free paths of sound waves, any electrons' heat and a film's interfaces are left out.", "known_error": "It usually reads low, and it failed its check on films. For about 55 bulk oxide glasses at room temperature, it gave a median 0.8 of the measured value, and 0.65 to 1.1 for eight in ten. About a quarter of those were measured as diffusivities, which we multiplied by our own heat capacities. For 19 oxide and nitride films the median was 0.8 too, but that range was 0.5 to 1.6, and it predicted the changes between one laboratory's films no better than assuming none. In–Zn and In–Ga–Zn oxides read 0.45 to 0.75, and no oxide of Hf or Zr could be checked. Other temperatures are nearly unchecked, and the cold values can be much lower still, as Si₃N₄'s was at 100 K.", "at_300_k_w_per_m_k": 1.26, "along_x_y_and_z_at_300_k_w_per_m_k": [1.18, 1.33, 1.28], "by_temperature_w_per_m_k": {"100 K": 0.513, "150 K": 0.785, "200 K": 0.993, "250 K": 1.15, "300 K": 1.26, "400 K": 1.41, "500 K": 1.5, "600 K": 1.55}}, "dielectric_response": {"method": "Perturbation theory in r²SCAN+rVV10 by our DFT code, on a shifted 2×2×2 mesh, with the ions' part from the harmonic modes at Γ. One soft mode can dominate that part in a cell.", "known_error": "These weren't themselves checked against measurements. In 356 oxide cells both constants were a median 2% above those of a method in VASP, whose static constant erred by about 25% against measured oxides. That one was 1.6 to 1.8 times too high for five of nine films with much La or Zr, and only 0.4 to 0.6 of the four highest measured constants, those of Nb₂O₅, SrTa₂O₆, LaLuO₃ and a bismuth borate.", "electronic_dielectric_constant": 2.79, "static_dielectric_constant": 7.71, "mean_born_charges_e": {"Al": 2.8, "O": -1.81, "Si": 3.23, "Zr": 4.35}}, "run_times": ["r²SCAN+rVV10 relaxation, perturbation theory with a field and Allen–Feldman sums in our DFT code (98 atoms): 375 s on 16 vCPUs (AMD EPYC)."]}